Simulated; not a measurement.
{"title": "Selective deposition: binding and first reactions of HfCp(NMe₂)₃ [(cyclopentadienyl)tris(dimethylamido)hafnium] on amorphous MoO₃ with 4.1 OH per nm² (a model of molybdenum's native oxide)", "notation": "A star marks what is bound to the surface. Cp is cyclopentadienyl and NMe₂ is dimethylamido.", "series": [{"series": "Selective deposition: HfCp(NMe₂)₃ [(cyclopentadienyl)tris(dimethylamido)hafnium] on each surface", "what_changes": "the surface"}, {"series": "Selective deposition: each precursor on amorphous MoO₃ with 4.1 OH per nm² (a model of molybdenum's native oxide)", "what_changes": "the precursor"}], "method": {"slab": "The slab is a free film of fixed area, which a learned potential quenched from the melt, gave three split water molecules on top, and annealed. r²SCAN+rVV10 then relaxed it, and found no lower form in three anneals of 2 ps from 600 K. Its lower part is held, and its back is bare. For this record DFT relaxed all but the 43 held atoms of the slab's 105 (Mo₂₄H₆O₇₅), in a periodic cell of 13.00 by 13.00 Å at 120° (1.46 nm²) that is 35 Å high.", "dft": "Plane-wave PAW DFT, with a cutoff of 540 eV (around which the plane waves fade out), the Γ point alone, Gaussian smearing of 0.01 eV and a dipole correction. Each gas is one molecule in a box, at the same cutoff. Structures were converged on r²SCAN+rVV10's own forces, to 0.03 eV/Å unless a doubt says otherwise, by our optimiser, in which a learned potential only chooses the next point. Each energy is then a single point with a search for lower electronic states, magnetic ones included. The values in HSE06-D3(BJ), optB88-vdW and rev-vdW-DF2 are such single points on r²SCAN+rVV10's structures, and not those methods' own minima or saddles. ωB97M-V was run only where r²SCAN+rVV10 gives the slab a gap of over 1.2 eV in all the states concerned.", "search_for_poses": "Poses of the whole molecule were proposed by the learned potential PET-MAD-S 1.6.0 and another learned potential, from 240 starts and by brief heating. DFT relaxed 7 of the lowest. The bound state is the lowest that stayed whole, of those and of the reactions' own starts, and a lower one may exist.", "search_for_reactions": "The sorts of reaction were chosen by rule, from the molecule's groups and the face's sites. Each was searched with the potential PET-MAD (PET-MAD-S 1.6, learned from r²SCAN without spin), with D3(BJ) added, from many docked starts at a few sites of each kind and from the lowest poses, by climbing from half-made bonds and by driving them. A second search with a learned potential proposed further paths. DFT followed the likeliest paths of the likeliest sorts, going by their tops and by how firmly their products are held. A product is its own path's, and a lower one may lie at another site. A saddle has a negative curvature in DFT, and was followed down on both sides. No barrier was searched for between the gas, the bound state and a path's own start. A lower path, or another reaction altogether, may exist.", "warnings": "The optimiser's points go through the program's interface for dynamics, which can warn of a trajectory's energy whenever the search jumps to an unrelated structure. A real change of electronic state at a given structure shows against its single point, and is then listed as a doubt.", "states": "All of these are r²SCAN+rVV10's, unless a key names another method. An atom's number is its place in the cell, and a bonded neighbour is any atom within about 1.3 times the sum of the covalent radii, which at a saddle can be a mere contact. Energies count from the surface before the step, with any arriving gas far away. An imaginary wavenumber is from DFT's curvature along a direction that the optimiser's model gave, so its size is a lower limit. Atoms' moments are Hirshfeld's. A slab's gap and edges are those of the whole thin slab at its k-points, surface states and underside included, so they aren't the material's own. Where a molecule has no bound empty level, its LUMO is a state of its box. The dipole is the whole cell's, and is positive where its positive end is on top. Positions are those of the molecule and the atoms that hold it, with the vacuum along +z."}, "known_errors": ["This method's transition states missed our check against measurements: r²SCAN+rVV10 put 18 of 19, mostly of small molecules on silicon and metals, lower against the gas than experiments do, and was off by 0.38 eV on average (76% of their mean size, or 3.7 decades in a rate at 250 °C), and rev-vdW-DF2 by 0.30 eV (59%). A second check judged r²SCAN+rVV10's mean errors by pass marks that we fixed beforehand. Its measurements are mostly of small molecules, and its desorptions mostly of weakly bound ones, near 200 K. The 55 free-energy barriers to desorption from metals were 22% off, mostly too high, which passes, but is no better than guessing one value for all (rev-vdW-DF2 was 30% off, mostly too low, and misses). Without Au and Ag r²SCAN+rVV10's error is 32%, which would miss. The 31 on bare oxides and graphite were 18% off, which passes (rev-vdW-DF2 was 29% off, and misses). The 20 prefactors of desorption were 1.5 decades off, mostly too high, which only just passes, but is no better than guessing one value for all. The 16 free-energy barriers to a first reaction on metals were 26% off, mostly too low, which misses (rev-vdW-DF2 was 26% off, mostly too low, and misses). The 14 free-energy barriers to a layer's decomposition on metals were 51% off, mostly too high, which misses, and is no better than guessing one value for all (rev-vdW-DF2 was 50% off, and misses). The worst was four times too high, in a perfect layer that left its fragments no free site, and 3 more layers gave no value. The 10 chances that a precursor reacts at a collision were 4.2 decades off, too high in 8, which misses, and is no better than guessing one value for all (rev-vdW-DF2 was 4.0 decades off, too high in 8, and misses). About half of those references are our estimates from the dose that saturates a face, whereas the calculation is for its best site. The 12 chances that H₂ or CH₄ reacts at a collision with a metal were 1.6 decades off, too high in 12, which passes (rev-vdW-DF2 was 1.0 decades off, too high in 10, and passes). The 43 full layers' densities were 27% off, which misses. On metals the outcome was right for 42 of 43 molecules that react on heating, and 18 of 27 that leave whole, which misses. Another 5 of its slowest cases hadn't ended. No rate was checked for a precursor of Mo, Ru or Hf, on a native oxide, or for any precursor on a layer.", "In r²SCAN+rVV10, 39 bound states moved by 0.02 eV on average (1% of the binding), and by 0.2 eV at most. The tops of 34 fastest reactions moved by 0.11 eV (11% of the barrier): four were lower by 0.1 to 0.5 eV, and three were higher, the worst by 0.8 and 1.2 eV. Once a slower reaction's top fell by 0.5 eV, which made it the fastest. Both searches share their potentials and their rules for sites, so they can miss the same path.", "Outside the rates, energies are electronic ones, extrapolated to no smearing, with no zero-point, thermal or entropy terms and no spin–orbit coupling. They hold for this slab and coverage, and the slab's size wasn't varied for this case.", "The face is one ideal slab, without steps, defects or impurities other than any that its description names, and it carries one such molecule in each cell.", "These are calculated steps on ideal slabs, and no forecast of whether or where a film grows, even where the methods agree. A rule that we built on such steps called 22 of 50 published cases of selective deposition rightly (44%), where always saying “no selectivity” gets 25."], "doubts": ["This is one patch of 1.5 nm² of one glass, whose sites differ from each other and from other patches'. It has a hollow about 5 Å deep. All of its Mo is Mo(VI), where a real native oxide has lower oxides and the metal beneath it, which can take or give electrons.", "Some of these results are doubtful; see the notes after them."], "binding": {"value": {"quantity": "adsorption energy, which is negative where it binds. With its sign turned it's the barrier to desorption, if none lies in the way of adsorption", "eV": {"r²SCAN+rVV10": -1.98, "HSE06-D3(BJ)": -1.93, "optB88-vdW": -1.98, "rev-vdW-DF2": -1.55}, "agreement": "The slab's 4 methods with dispersion agree on the sign, and span 0.43 eV, or 22% of r²SCAN+rVV10's value."}, "held_by": "1 bond between its Hf and the face's O", "shortest_distances_Å": {"its Hf to the face's O": 2.27}, "its_most_stretched_bond": "Hf–N, by 7%", "states": {"the surface alone": {"bonded_neighbours_Å": {"O14": "Mo17 1.66", "Mo17": "O14 1.66, O26 1.72, O103 1.95, O79 2.02, O100 2.14, O20 2.53"}, "bader_charges_e": {"O14": -0.7, "Mo17": 2.78}, "gap_eV": {"r²SCAN+rVV10": 2.29, "HSE06-D3(BJ)": 3.31}, "band_edges_from_the_vacuum_eV": {"r²SCAN+rVV10": {"highest_filled": -8.36, "lowest_empty": -6.07}, "HSE06-D3(BJ)": {"highest_filled": -9.15, "lowest_empty": -5.84}}, "dipole_e_Å": 0.27}, "the free molecule": {"bonded_neighbours_Å": {"Hf106": "N136 2.04, N118 2.04, N127 2.05, C110 2.51, C109 2.53, C111 2.54, C107 2.55, C108 2.56"}, "bader_charges_e": {"Hf106": 2.35}, "homo_lumo_gap_eV": {"r²SCAN+rVV10": 3.76, "HSE06-D3(BJ)": 4.56}}, "the bound molecule": {"bonded_neighbours_Å": {"O14": "Mo17 1.72, Hf106 2.27", "Mo17": "O26 1.71, O14 1.72, O103 1.91, O79 2.03, O100 2.16, O20 2.34", "Hf106": "N136 2.01, N127 2.14, N118 2.19, O14 2.27, C108 2.49, C107 2.50, C109 2.51, C111 2.51, C110 2.51, C137 2.78"}, "bader_charges_e": {"O14": -0.93, "Mo17": 2.79, "Hf106": 2.41, "sum over the atoms from the gas": 0.99}, "moments_muB": {"cell": 0.0, "Mo45": -0.68, "N118": 0.45, "N127": 0.32}, "gap_eV": {"r²SCAN+rVV10": 0.58, "HSE06-D3(BJ)": 1.11}, "dipole_e_Å": 1.41}}, "vibrations": {"method": "r²SCAN+rVV10, harmonic, with imaginary wavenumbers written as negative", "moving_atoms": "C11H23HfN3O", "zero_point_energy_less_the_reactants_eV": 0.08, "wavenumbers_per_cm": [3244, 3235, 3231, 3220, 3215, 3129, 3126, 3112, 3110, 3108, 3064, 3055, 3025, 3011, 3008, 2999, 2980, 2964, 2959, 2950, 2945, 2939, 2934, 1513, 1501, 1494, 1491, 1487, 1479, 1476, 1475, 1470, 1466, 1465, 1460, 1457, 1449, 1441, 1435, 1431, 1417, 1414, 1407, 1393, 1386, 1281, 1277, 1247, 1227, 1173, 1167, 1166, 1150, 1145, 1112, 1094, 1089, 1084, 1078, 1075, 1074, 1060, 1052, 1039, 1038, 1030, 959, 939, 934, 928, 919, 864, 861, 843, 835, 832, 816, 633, 628, 533, 528, 499, 371, 363, 332, 325, 319, 310, 300, 295, 282, 275, 269, 261, 246, 239, 232, 220, 205, 196, 185, 177, 163, 141, 138, 131, 118, 100, 98, 84, 77, 68, 64, 60, 43, 32, 27]}, "positions_Å": "O14 -1.31 8.08 17.26; Mo17 -2.54 8.38 16.09; O20 -4.39 9.09 14.84; O26 -1.85 8.03 14.57; O79 -2.46 10.40 15.93; O100 -3.88 9.37 17.46; O103 -3.67 6.90 16.48; Hf106 -0.21 7.88 19.24; C107 -2.59 7.55 19.92; C108 -1.81 6.75 20.79; C109 -1.04 7.62 21.59; C110 -1.34 8.95 21.22; C111 -2.30 8.91 20.18; H112 -3.26 7.16 19.17; H113 -1.83 5.68 20.82; H114 -0.33 7.33 22.35; H115 -0.88 9.84 21.63; H116 -2.71 9.76 19.66; C117 1.19 6.14 16.97; N118 0.39 6.06 18.18; C119 0.33 4.71 18.68; H120 2.25 6.31 17.21; H121 1.14 5.20 16.41; H122 0.85 6.95 16.34; H123 -0.31 4.63 19.56; H124 -0.05 4.04 17.91; H125 1.34 4.33 18.93; C126 2.88 8.07 19.97; N127 1.63 7.38 20.22; C128 1.85 6.20 21.01; H129 2.71 9.10 19.68; H130 3.50 8.06 20.88; H131 3.47 7.58 19.18; H132 2.30 6.46 21.97; H133 0.92 5.66 21.19; H134 2.55 5.50 20.51; C135 -0.09 11.13 18.90; N136 0.33 9.76 18.74; C137 1.27 9.61 17.65; H138 -0.55 11.51 17.98; H139 -0.80 11.23 19.72; H140 0.78 11.77 19.11; H141 1.63 8.57 17.56; H142 2.17 10.22 17.82; H143 0.84 9.89 16.68"}, "notes_on_the_binding": ["HSE06-D3(BJ)'s values are less sure, since the program warned of the surface alone and the bound molecule (dispersion reference change)."], "reactions": [{"sort": "exchange of its NMe₂ with the face's O–H", "equation": "O–H* + HfCp(NMe₂)₃ → O–Hf(C₅H₅)(NMe₂)₂* + HNMe₂", "reacting_bonds": {"where_the_path's_search_began": "at an O atom bonded to one Mo, with the proton of a neighbour, an OH bonded to two Mo", "bonds_to_form": ["H101–N127", "Hf106–O10"], "bonds_to_break": ["O100–H101"], "bonds_free_to_break_or_stay": ["Hf106–N127"]}, "outcome": "No barrier was found along this path. DFT followed it downhill to the reacted state. It starts 0.49 eV below the reactants apart, with the gas's nearest atom 2.6 Å from one of the surface's.", "values": [{"quantity": "reaction energy with all the products on the surface, from the reactants apart", "eV": {"r²SCAN+rVV10": -2.49, "HSE06-D3(BJ)": -2.22, "rev-vdW-DF2": -2.27}}, {"quantity": "reaction energy with the by-product in the gas, from the reactants apart", "eV": {"r²SCAN+rVV10": -1.73, "HSE06-D3(BJ)": -1.53, "optB88-vdW": -1.86, "rev-vdW-DF2": -1.62}, "agreement": "The slab's 4 methods with dispersion agree on the sign, and span 0.33 eV, or 19% of r²SCAN+rVV10's value."}, {"quantity": "desorption energy of the by-product, which includes the surface's relaxation afterwards, with no barrier searched for", "eV": {"r²SCAN+rVV10": 0.77, "HSE06-D3(BJ)": 0.69, "optB88-vdW": 0.74, "rev-vdW-DF2": 0.65}, "agreement": "The slab's 4 methods with dispersion agree on the sign, and span 0.12 eV, or 16% of r²SCAN+rVV10's value."}], "notes": ["HSE06-D3(BJ)'s values are less sure, since the program warned of the surface before the step, the path's end and the surface after the step (dispersion reference change)."], "states": [{"state": "the path's start", "is": "no minimum, but the point from which DFT's free relaxation began, as the potential's search placed it", "energy_eV": -0.49, "lengths_Å": {"H101–N127": 3.71, "Hf106–O10": 4.29, "O100–H101": 0.96, "Hf106–N127": 2.08}}, {"state": "the path's end", "is": "a minimum", "energy_eV": -2.49, "lengths_Å": {"H101–N127": 1.02, "Hf106–O10": 2.24, "O100–H101": 2.01, "Hf106–N127": 2.42}, "bonded_neighbours_Å": {"O10": "Mo57 1.73, Hf106 2.24", "O100": "Mo57 1.91, Mo17 1.98", "H101": "N127 1.02", "Hf106": "N118 2.01, N136 2.07, N127 2.42, O10 2.24, C111 2.48, C110 2.49, C107 2.50, C109 2.54, C108 2.54, C117 2.72", "N127": "H101 1.02, C126 1.48, C128 1.48, Hf106 2.42"}, "bader_charges_e": {"O10": -0.98, "O100": -1.08, "H101": 0.42, "Hf106": 2.39, "N127": -1.12}, "gap_eV": {"r²SCAN+rVV10": 0.07}, "dipole_e_Å": 1.39}, {"state": "the surface after the step", "is": "a minimum", "lengths_Å": {"Hf106–O10": 2.06}, "bonded_neighbours_Å": {"O10": "Mo57 1.77, Hf106 2.06", "O100": "Mo57 1.89, Mo17 1.98", "Hf106": "N118 2.00, N136 2.03, O10 2.06, C110 2.48, C111 2.48, C109 2.50, C107 2.51, C108 2.53, C117 2.80"}, "bader_charges_e": {"O10": -1.06, "O100": -1.05, "Hf106": 2.38}, "gap_eV": {"r²SCAN+rVV10": 0.24, "HSE06-D3(BJ)": 0.95}, "band_edges_from_the_vacuum_eV": {"r²SCAN+rVV10": {"highest_filled": -5.24, "lowest_empty": -5.0}, "HSE06-D3(BJ)": {"highest_filled": -5.8, "lowest_empty": -4.85}}, "dipole_e_Å": 1.14}, {"state": "the leaving gas", "is": "a molecule of C₂H₇N", "lengths_Å": {"H101–N127": 1.01}, "bonded_neighbours_Å": {"H101": "N127 1.01", "N127": "H101 1.01, C126 1.45, C128 1.45"}, "bader_charges_e": {"H101": 0.34, "N127": -1.03}, "homo_lumo_gap_eV": {"r²SCAN+rVV10": 5.15, "HSE06-D3(BJ)": 5.6}}], "positions_Å": {"the surface after the step": "O10 2.56 0.68 17.64; Mo17 4.14 -2.90 16.08; Mo57 2.14 -0.43 16.33; O100 2.70 -2.04 17.14; Hf106 3.46 1.85 19.08; C107 3.81 4.32 19.20; C108 3.14 4.10 17.98; C109 1.86 3.60 18.27; C110 1.73 3.52 19.68; C111 2.94 3.96 20.26; H112 4.81 4.71 19.33; H113 3.55 4.27 16.99; H114 1.11 3.32 17.54; H115 0.85 3.17 20.21; H116 3.15 4.02 21.31; C117 5.75 0.31 18.61; N118 5.40 1.73 18.59; C119 6.52 2.54 18.19; H120 6.09 -0.03 17.62; H121 6.55 0.11 19.34; H122 4.90 -0.32 18.90; H123 6.22 3.58 18.06; H124 7.33 2.50 18.93; H125 6.93 2.18 17.23; C135 1.89 0.38 21.16; N136 3.24 0.70 20.73; C137 4.23 0.23 21.68; H138 1.64 0.86 22.12; H139 1.15 0.70 20.42; H140 1.77 -0.70 21.29; H141 5.23 0.51 21.36; H142 4.20 -0.87 21.77; H143 4.06 0.64 22.68"}}, {"sort": "scission of its Hf–NMe₂ bond", "equation": "HfCp(NMe₂)₃ → Hf(C₅H₅)(NMe₂)₂* + NMe₂*", "reacting_bonds": {"where_the_path's_search_began": "with the molecule's Hf brought to an O atom bonded to one Mo, and its N to a Mo atom bonded to six O, across the bond between those", "bonds_to_form": ["Hf106–O14", "N136–Mo17"], "bonds_to_break": ["Hf106–N136"], "bonds_free_to_break_or_stay": ["O14–Mo17"]}, "outcome": "One saddle was found on the path. The product has a lower form, which a learned potential found and DFT relaxed, and the way to it wasn't calculated. The reaction energy is that form's.", "doubts": ["Some of these results are doubtful; see the notes after them."], "values": [{"quantity": "barrier, from the bound molecule to the highest saddle", "eV": {"HSE06-D3(BJ)": 1.46, "optB88-vdW": 1.08, "rev-vdW-DF2": 1.0}}, {"quantity": "energy of the highest saddle, from the reactants apart", "eV": {"HSE06-D3(BJ)": -0.47, "optB88-vdW": -0.9, "rev-vdW-DF2": -0.55}}, {"quantity": "reaction energy with all the products on the surface, from the reactants apart", "eV": {"r²SCAN+rVV10": -1.86, "HSE06-D3(BJ)": -1.66, "optB88-vdW": -2.04, "rev-vdW-DF2": -1.77}, "agreement": "The slab's 4 methods with dispersion agree on the sign, and span 0.38 eV, or 20% of r²SCAN+rVV10's value."}], "notes": ["Where two minima follow each other on the path, the saddle between them wasn't located. They can differ in conformation or in bonding.", "HSE06-D3(BJ)'s values are less sure, since the program warned of the surface before the step, the path's start, the saddle, intermediate 1, the path's end and the settled product (dispersion reference change)."], "states": [{"state": "the saddle", "is": "a saddle", "lengths_Å": {"Hf106–O14": 2.09, "N136–Mo17": 2.08, "Hf106–N136": 2.95, "O14–Mo17": 1.78}, "angles_deg": {"N136–Hf106–O14": 54, "Mo17–O14–Hf106": 130, "Hf106–N136–Mo17": 87, "O14–Mo17–N136": 77}, "imaginary_wavenumber_per_cm": 81, "bonded_neighbours_Å": {"O14": "Mo17 1.78, Hf106 2.09", "Mo17": "O26 1.69, O14 1.78, O100 2.08, O79 2.11, O103 2.20, N136 2.08", "Hf106": "N118 2.01, N127 2.06, O14 2.09, C108 2.49, C109 2.50, C110 2.50, C107 2.51, C111 2.51", "N136": "C135 1.46, C137 1.47, Mo17 2.08"}, "bader_charges_e": {"O14": -1.02, "Hf106": 2.39, "N136": -1.16, "sum over the atoms from the gas": 0.52}, "gap_eV": {"r²SCAN+rVV10": 0.12, "HSE06-D3(BJ)": 0.56}, "dipole_e_Å": 1.1, "other_bonds_since_the_reactants": "Mo17–O20 and O26–Mo41 parted"}, {"state": "the settled product", "bonded_neighbours_Å": {"O14": "Mo17 1.79, Hf106 2.15", "Mo17": "O26 1.68, O14 1.79, O100 2.12, O79 2.21, O103 2.35, N136 1.91", "Hf106": "N127 2.04, N118 2.06, O14 2.15, O3 2.24, C108 2.48, C107 2.48, C111 2.52, C109 2.53, C110 2.55", "N136": "C137 1.45, C135 1.45, Mo17 1.91"}, "bader_charges_e": {"O14": -1.09, "Mo17": 2.66, "Hf106": 2.44, "N136": -1.11}, "gap_eV": {"r²SCAN+rVV10": 0.21, "HSE06-D3(BJ)": 0.82}, "dipole_e_Å": 1.35}], "notes_on_the_results": {"doubts": ["A lower electronic state turned up at the path's start, and was relaxed there. The path itself was followed in a higher one.", "Another proposed path, which might be lower, came to nothing in DFT. The path has a hump, at which no saddle was found."]}}], "other_sorts_that_were_searched": [{"sort": "exchange of its C₅H₅ with the face's O–H", "equation": "O–H* + HfCp(NMe₂)₃ → O–Hf(NMe₂)₃* + CpH", "outcome": "The potential ranked it behind those above, so DFT didn't follow it."}], "rates": {"about": "Rates are by transition-state theory, from each named method's energies on r²SCAN+rVV10's structures, with a value for each temperature. The spread is the range of the methods' logarithms. rev-vdW-DF2 and optB88-vdW are close kin, so their agreement shows little. Gases are ideal, with their translation, rigid rotation, symmetry number and spin. Calculated vibrations are r²SCAN+rVV10's harmonic ones, of the whole molecule and of the surface's light atoms that it engages. A small imaginary one counts as real, and any under 50 cm⁻¹ is raised to that. Estimated vibrations come from a rule of ours, which turns a gas's rigid motions into soft vibrations and is fitted to calculated ones, so their prefactors are only typical ones. On 919 calculated states, most of them outside that fit, it misses the free energy's thermal part by 12% on average (about 13-fold in a rate at 280 °C), and by far more with bulky ligands, so it's shifted to match a like calculated state where there is one. Every site is taken to cover 0.2 nm², to match the calculated one, to ignore its neighbours and to trap each molecule that strikes it while it's empty. Desorption follows from that by detailed balance. “At once” marks a constant over kT/h, about 10¹³ s⁻¹, where this theory fails and no spread is given. A reaction's rate is how fast an unreacted site is converted for good, if that were its only reaction. A product can fall back until its by-product leaves, or until a further step uses it up, which is assumed to take a second. Only the time that a site spends unreacted is counted, so a rate can exceed that step's. A reaction with no barrier, whose product lies below the bound molecule, is taken straight from the gas, with no wait as that molecule, so its rate is an upper limit. The rate includes the wait for a molecule, so it can't exceed the collisions, and methods that all reach that limit may still differ on the barrier. Tunnelling, other conformers and a weakly bound molecule's free gliding are left out, so the spread isn't the whole error. These are single steps on an ideal face, and not rates of growth.", "celsius": [150, 250, 350, 450], "gas_pressure_Pa": 10, "log10_collisions_with_a_site_per_second": [4.1, 4.1, 4.0, 4.0], "the_whole_molecule": {"vibrations": "calculated", "entropy_of_adsorption_J_per_mol_K_at_250_C_and_1_bar": -237, "desorption": {"log10_prefactor_per_second_at_250_C": 20.2, "arrhenius_activation_energy_eV_at_250_C": {"r²SCAN+rVV10": 1.84, "rev-vdW-DF2": 1.41, "optB88-vdW": 1.84, "HSE06-D3(BJ)": 1.79}, "log10_rate_constant_per_second": {"r²SCAN+rVV10": [-1.7, 2.5, 5.4, 7.4], "rev-vdW-DF2": [3.4, 6.7, 8.8, 10.4], "optB88-vdW": [-1.7, 2.5, 5.3, 7.4], "HSE06-D3(BJ)": [-1.1, 3.0, 5.7, 7.7], "spread": [5.1, 4.2, 3.5, 3.0]}}, "log10_share_of_sites_taken_if_it_did_not_react": {"r²SCAN+rVV10": [0.0, 0.0, -1.3, -3.4], "rev-vdW-DF2": [-0.1, -2.6, -4.8, -6.4], "optB88-vdW": [0.0, 0.0, -1.3, -3.4], "HSE06-D3(BJ)": [0.0, 0.0, -1.7, -3.7], "spread": [0.1, 2.6, 3.5, 3.0]}}, "reactions": [{"equation": "O–H* + HfCp(NMe₂)₃ → O–Hf(C₅H₅)(NMe₂)₂* + HNMe₂", "note": "No barrier was found on the path to its product, so its rate is an upper limit.", "vibrations": "calculated", "desorption_of_its_by_product": {"log10_prefactor_per_second_at_250_C": 18.1, "arrhenius_activation_energy_eV_at_250_C": {"r²SCAN+rVV10": 0.64, "optB88-vdW": 0.61, "HSE06-D3(BJ)": 0.56}, "log10_rate_constant_per_second": {"r²SCAN+rVV10": [10.4, 11.9, 12.9, "at once"], "rev-vdW-DF2": [11.9, "at once", "at once", "at once"], "optB88-vdW": [10.8, 12.2, "at once", "at once"], "HSE06-D3(BJ)": [11.4, 12.7, "at once", "at once"], "spread": [1.5, null, null, null]}}, "log10_chance_that_a_colliding_molecule_reacts_before_it_leaves": {"r²SCAN+rVV10": [0.0, 0.0, 0.0, 0.0], "rev-vdW-DF2": [0.0, 0.0, 0.0, 0.0], "optB88-vdW": [0.0, 0.0, 0.0, 0.0], "HSE06-D3(BJ)": [0.0, 0.0, 0.0, 0.0], "spread": [0.0, 0.0, 0.0, 0.0]}, "log10_rate_per_site_per_second_if_it_were_the_only_reaction": {"r²SCAN+rVV10": [4.1, 4.1, 4.0, 4.0], "rev-vdW-DF2": [4.1, 4.1, 4.0, 4.0], "optB88-vdW": [4.1, 4.1, 4.0, 4.0], "HSE06-D3(BJ)": [4.1, 4.1, 4.0, 4.0], "spread": [0.0, 0.0, 0.0, 0.0]}}, {"equation": "HfCp(NMe₂)₃ → Hf(C₅H₅)(NMe₂)₂* + NMe₂*", "note": "By r²SCAN+rVV10 at 250 °C its product mostly falls back, so its rate rests on the assumed further step, and would be higher if that is quicker.", "vibrations": "calculated and estimated", "over_its_transition_state_from_the_bound_molecule": {"log10_prefactor_per_second_at_250_C": 13.1, "log10_rate_constant_per_second": {"rev-vdW-DF2": [3.0, 4.7, 5.8], "optB88-vdW": [-0.3, 2.3, 4.0, 5.3], "HSE06-D3(BJ)": [-4.8, -1.4, 0.9]}}, "log10_rate_per_site_per_second_if_it_were_the_only_reaction": {"r²SCAN+rVV10": [-1.2, -2.3, -4.2], "rev-vdW-DF2": [0.6, -0.5, -3.0, -4.8], "optB88-vdW": [-0.3, 0.5, -0.9, -3.0], "HSE06-D3(BJ)": [-4.8, -5.6]}}]}, "notes_on_the_results": {"doubts": ["In r²SCAN+rVV10 both the bound molecule and the face have gained spin, so an electron has probably moved between them, and the binding includes that.", "D3's coefficients for Mo switch near these structures, by a step of about 0.17 eV for each such atom, so HSE06-D3(BJ)'s values are less sure."]}, "run_times": ["placing of the adsorbate's starts, by geometry alone: 7 s on 4 vCPUs (Intel Xeon).", "relaxations with a learned potential, and not DFT, 2 runs (143 atoms): 4 to 70 s each on one shared H100.", "anneals by molecular dynamics, and relaxations with a learned potential, and not DFT, 3 runs (133 to 143 atoms): 24 to 49 s each on one shared H100.", "search for poses with the learned potential PET-MAD-S 1.6.0 and D3 (143 atoms): 1,548 s on 16 vCPUs (AMD EPYC).", "r²SCAN+rVV10 relaxation, with the learned potential PET-MAD choosing the steps, 21 runs (105 to 143 atoms): 106 to 2,579 s each on 16 vCPUs (AMD EPYC, Intel Xeon).", "r²SCAN+rVV10 single point, with a search for lower electronic states, 23 runs (105 to 143 atoms): 164 to 2,471 s each on 16 vCPUs (AMD EPYC, Intel Xeon).", "r²SCAN+rVV10 relaxation of a molecule in the DFT code, with the learned potential PET-MAD choosing the steps (38 atoms): 79 s on 16 vCPUs (AMD EPYC).", "r²SCAN+rVV10 single point of a molecule in the DFT code, with a search for lower electronic states (38 atoms): 49 s on 16 vCPUs (AMD EPYC).", "search for the step's paths with the learned potential PET-MAD and D3(BJ), 3 runs (143 atoms): 6,115 to 8,103 s each on 16 vCPUs (Intel Xeon).", "first guesses at the step's saddles with the learned potential PET-MAD and D3(BJ), 3 runs (143 atoms): 474 to 615 s each on 16 vCPUs (AMD EPYC, Intel Xeon).", "searches for saddles and their ends with a learned potential, and not DFT, 9 runs (143 atoms): 32 to 682 s each on one shared H100.", "turning groups about their bonds, with no energies, 3 runs: 2 s each on 4 vCPUs (AMD EPYC).", "checks of the proposed structures with the learned potential PET-MAD and D3(BJ), 3 runs (143 atoms): 457 to 2,599 s each on 8 vCPUs (AMD EPYC).", "r²SCAN+rVV10 search for saddles and their ends in the DFT code, with the learned potential PET-MAD choosing the steps, 3 runs (143 atoms): 4,575 to 20,037 s each on 32 vCPUs (AMD EPYC, Intel Xeon).", "r²SCAN+rVV10 relaxation of a molecule in the DFT code, with the learned potential PET-MAD choosing the steps (10 atoms): 44 s on 8 vCPUs (Intel Xeon).", "r²SCAN+rVV10 single point of a molecule in the DFT code, with a search for lower electronic states (10 atoms): 69 s on 8 vCPUs (Intel Xeon).", "rev-vdW-DF2 single point of a molecule in the DFT code, with a search for lower electronic states (38 atoms): 27 s on 16 vCPUs (AMD EPYC).", "optB88-vdW single point of a molecule in the DFT code, with a search for lower electronic states (38 atoms): 33 s on 16 vCPUs (AMD EPYC).", "HSE06-D3(BJ) single point of a molecule in the DFT code, with a search for lower electronic states (38 atoms): 15 s on one H200.", "rev-vdW-DF2 single point of a molecule in the DFT code, with a search for lower electronic states (10 atoms): 48 s on 8 vCPUs (Intel Xeon).", "optB88-vdW single point of a molecule in the DFT code, with a search for lower electronic states (10 atoms): 49 s on 8 vCPUs (Intel Xeon).", "HSE06-D3(BJ) single point of a molecule in the DFT code, with a search for lower electronic states (10 atoms): 100 s on 8 vCPUs (Intel Xeon).", "rev-vdW-DF2 single point, with a search for lower electronic states, 4 runs (105 to 143 atoms): 91 to 422 s each on 16 vCPUs (AMD EPYC, Intel Xeon).", "optB88-vdW single point, with a search for lower electronic states, 4 runs (105 to 143 atoms): 89 to 1,057 s each on 16 vCPUs (AMD EPYC, Intel Xeon).", "HSE06-D3(BJ) single point, with a search for lower electronic states (105 atoms): 27 s on one H200.", "rev-vdW-DF2 single points on 2 structures in the DFT code, with a search for lower electronic states (143 atoms): 608 s on 16 vCPUs (Intel Xeon).", "optB88-vdW single points on 2 structures in the DFT code, with a search for lower electronic states (143 atoms): 369 s on 16 vCPUs (AMD EPYC).", "HSE06-D3(BJ) single points on 2 structures in the DFT code, with a search for lower electronic states (143 atoms): 2,702 s on 16 vCPUs (Intel Xeon).", "HSE06-D3(BJ) single point, with a search for lower electronic states, 3 runs (143 atoms): 575 to 2,392 s each on 16 vCPUs (AMD EPYC, Intel Xeon).", "rev-vdW-DF2 single points on 4 structures in the DFT code, with a search for lower electronic states (143 atoms): 1,080 s on 16 vCPUs (Intel Xeon).", "optB88-vdW single points on 4 structures in the DFT code, with a search for lower electronic states (143 atoms): 2,857 s on 16 vCPUs (Intel Xeon).", "HSE06-D3(BJ) single points on 4 structures in the DFT code, with a search for lower electronic states (143 atoms): 8,233 s on 16 vCPUs (Intel Xeon).", "r²SCAN+rVV10 force constants by finite differences in the DFT code, 16 runs (38 to 143 atoms): 136 to 6,776 s each on 16 vCPUs (AMD EPYC, Intel Xeon).", "r²SCAN+rVV10 force constants by finite differences in the DFT code (10 atoms): 632 s on 8 vCPUs (Intel Xeon)."]}